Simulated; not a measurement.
{"reaction": "NiHI → Ni + HI", "what": "Reductive elimination of H–I from hydridoiodonickel, in the gas", "about": "Each species is calculated as one uncharged molecule in vacuum, in its lowest form found, whatever its form in a real solid, liquid or vapour. Molecules are chosen to fill series, and some have never been made.", "series": ["Reductive elimination of H–I from MHI, in the gas", "Reductive elimination of H–X from NiHX, in the gas"], "method": {"program": "The DFT code, in Gaussian basis sets, with all electrons and scalar relativity (X2C).", "structures": "Shapes, conformers and spins were searched with the learned potential OrbMol-v2. The lowest few of each spin were then relaxed in PBE0-D3(BJ), which also gave the harmonic vibrations. That used x2c-TZVPPall on C and H, and the energies' basis on other atoms.", "energies": "Single points on those structures, each with a search for lower electronic states, in x2c-TZVPPall (quadruple zeta from K on) with added diffuse functions, and with no counterpoise correction. Open shells are unrestricted, and so is a singlet where that lowers it. Each species has the spin that is lowest in ωB97M-V, which is the main method. ωB97M(2) is a double hybrid. Its second-order term can fail badly for a partly filled d shell, above all in the first row.", "CCSD(T)": "On restricted Hartree–Fock orbitals, in x2c-TZVPPall, plus MP2's change on going to x2c-QZVPPall with added diffuse functions. Hf to Hg instead have cc-pwCVTZ-PP and cc-pwCVQZ-PP, with core potentials. The valence is correlated, with any shells just under it, and the rest is frozen. It isn't extrapolated to a complete basis. Where CCSD(T)'s reference wasn't Hartree–Fock's lowest determinant, both runs of MP2 kept that reference, by maximum overlap. ", "thermal_terms": "An ideal gas at 1 bar, of rigid rotors with PBE0-D3(BJ)'s unscaled harmonic vibrations. The entropy of modes under about 100 cm⁻¹ is damped by Grimme's formula. Only one conformer counts, so entropies and free energies of floppy molecules are rough. All the methods share these terms, and the spin–orbit shift.", "charges_and_bond_orders": "Intrinsic charges and spin populations come from the DFT code's own form of intrinsic atomic orbitals, and bond orders are Wiberg–Mayer indices in similar orbitals.", "spin_orbit_coupling": "Only degenerate radicals' first-order lowering is counted, from their PBE0 orbitals, or for a free atom from the DFT code's built-in PBE atom."}, "check_against_measurements": "This reaction counts as unchecked, as the check had too few cases like it. On 16 measured enthalpies of reductive elimination (of H2, CH4, SiH4 or a halogen, mostly from groups 13 and 14), ωB97M-V is off by a mean of 11 kJ/mol (3.7%), and passes the marks that were set beforehand.", "check_of_the_search": "Of 139 random reactions that were searched again, with 2.5 times the effort and other random starts, 0 of 263 species and 2 of 32 saddles came out over 4 kJ/mol lower. The largest fall in a barrier was 41 kJ/mol (13%). The reaction enthalpies moved by a mean of 0.1 kJ/mol (0.04%). That leaves out 1 whose repeat hadn't ended.", "doubts": ["Ni has a degenerate ground state, whose spin–orbit lowering (about 7 kJ/mol to first order) is treated only roughly, and may be missed in part or wholly. Every method shares that error.", "Some of these results are doubtful; see the notes after them."], "products_less_reactants": {"enthalpy_at_298_K_kJ_per_mol": {"ωB97M-V": 185.8, "PBE0-D3(BJ)": 195.0, "r²SCAN-D4": 227.9, "ωB97M(2)": 205.8, "CCSD(T)": 187.4}, "agreement": "The 5 values agree on its sign. They span 42 kJ/mol, or 23% of ωB97M-V's.", "its_parts_kJ_per_mol": {"ωB97M-V electronic energy": 191.3, "spin–orbit shift": -7.2, "PBE0-D3(BJ) zero-point energy": -1.0, "heating to 298 K": 2.8}, "PBE0-D3(BJ)_entropy_at_298_K_J_per_mol_K": 95, "ωB97M-V_Gibbs_energy_at_1_bar_kJ_per_mol": {"298 K": 158, "500 K": 138, "700 K": 119}, "D3(BJ)_dispersion's_part_of_PBE0's_value_kJ_per_mol": 3.8}, "barrier": {"path": "One step, in the reactant's spin, in which a hydrogen moves from the centre to the ligand, which leaves. No other mechanism was searched, and one may be faster.", "search": "It's the lowest found in 16 tries with the learned potential OrbMol-v2, refined in PBE0-D3(BJ). It was followed downhill to both sides in PBE0-D3(BJ) too. ", "check_against_measurements": "This reaction counts as unchecked, as the check had too few cases like it. A check on 9 measured activation energies (of β-hydride elimination from alkyls of B, Al and Ga, and of the decay of SiH4, Si2H6 and GeH4) missed its marks, as only 5 gave a saddle in PBE0. With ωB97M-V added for such saddles, 9 of the same cases give one, and ωB97M-V is off by a mean of 10 kJ/mol (6.3%), and most on Si2H6, whose saddle lies under its products. Its changes between like molecules are 83% off, and too few are clear for a verdict.", "notes": ["In enthalpy the saddle lies below the separate products, so parting those takes more than this barrier."], "from_the_separate_reactants_to_the_saddle_without_tunnelling": {"enthalpy_at_298_K_kJ_per_mol": {"ωB97M-V": 167.8, "PBE0-D3(BJ)": 145.3, "r²SCAN-D4": 166.1, "ωB97M(2)": 152.1, "CCSD(T)": 161.9}, "agreement": "The 5 values agree on its sign. They span 23 kJ/mol, or 13% of ωB97M-V's.", "its_parts_kJ_per_mol": {"ωB97M-V electronic energy": 176.8, "spin–orbit shift": -1.7, "PBE0-D3(BJ) zero-point energy": -6.1, "heating to 298 K": -1.3}, "PBE0-D3(BJ)_entropy_at_298_K_J_per_mol_K": -8, "ωB97M-V_Gibbs_energy_at_1_bar_kJ_per_mol": {"298 K": 170, "500 K": 172, "700 K": 174}, "D3(BJ)_dispersion's_part_of_PBE0's_value_kJ_per_mol": -0.8}, "saddle_in_PBE0-D3(BJ)": {"imaginary_wavenumber_cm⁻¹": 119, "breaking": [{"bond": "Ni–H", "length_Å": 1.639, "order": 0.32}, {"bond": "Ni–I", "length_Å": 3.314, "order": 0.28}], "forming": [{"bond": "I–H", "length_Å": 1.775, "order": 0.68}], "moving_hydrogen's_intrinsic_charge_e": -0.06, "centre's_intrinsic_charge_e": 0.25, "atoms_Å": "Ni 0.000 0.000 0.000; H -0.644 1.314 -0.738; I -1.988 2.179 -1.511"}}, "rates": {"method": "Transition-state theory for this one path, with no tunnelling or recrossing. It's capped where the step or its reverse would outrun the collisions of hard spheres 5 Å across. It's the forward rate alone, in the high-pressure limit, so a small molecule at a reactor's pressure can be far slower, and a surface far faster. The rates aren't checked against measurements, and an error of 10 kJ/mol changes one 8-fold at 300 °C. The methods share their entropies, whose error can be tenfold too, and isn't in the spread.", "200 °C": {"log10_of_the_rate_per_s": {"ωB97M-V": -6.0, "PBE0-D3(BJ)": -6.8, "r²SCAN-D4": -10.4, "ωB97M(2)": -8.0, "CCSD(T)": -5.9}, "spread_across_methods_in_powers_of_ten": 4.5, "in_ωB97M-V": {"set_by": "the saddle", "ΔH_kJ_per_mol": 167, "log10_of_the_prefactor_of_exp(−ΔH/RT)_per_s": 12.4}}, "300 °C": {"log10_of_the_rate_per_s": {"ωB97M-V": -2.7, "PBE0-D3(BJ)": -3.0, "r²SCAN-D4": -6.0, "ωB97M(2)": -4.0, "CCSD(T)": -2.3}, "spread_across_methods_in_powers_of_ten": 3.7, "in_ωB97M-V": {"set_by": "the saddle", "ΔH_kJ_per_mol": 166, "log10_of_the_prefactor_of_exp(−ΔH/RT)_per_s": 12.5}}, "400 °C": {"log10_of_the_rate_per_s": {"ωB97M-V": -0.4, "PBE0-D3(BJ)": -0.4, "r²SCAN-D4": -3.0, "ωB97M(2)": -1.3, "CCSD(T)": 0.1}, "spread_across_methods_in_powers_of_ten": 3.1, "in_ωB97M-V": {"set_by": "the saddle", "ΔH_kJ_per_mol": 166, "log10_of_the_prefactor_of_exp(−ΔH/RT)_per_s": 12.5}}}, "species": [{"species": "NiHI", "name": "hydridoiodonickel", "formula": "HINi", "spin": "triplet", "⟨S²⟩_in_ωB97M-V": 2.007, "spins_tried": ["singlet", "triplet"], "electronic_energies_of_other_low_spins_over_this_one_kJ_per_mol": {"broken-symmetry singlet (a mixture of spins, with ⟨S²⟩ = 0.74 in ωB97M-V)": {"ωB97M-V": 46.3, "PBE0-D3(BJ)": 46.2, "r²SCAN-D4": 41.5, "ωB97M(2)": 14.5}}, "starts_relaxed": {"by the learned potential": 18, "by DFT, until clearly higher": 6}, "in_PBE0-D3(BJ)": {"bonds_to_the_centre": [{"ligand": "H", "count": 1, "distances_Å": {"Ni–H": 1.508}, "bond_order": 0.72, "relaxed_force_constant_N_per_m": 215, "ligand's_intrinsic_charge_e": -0.37}, {"ligand": "I", "count": 1, "distances_Å": {"Ni–I": 2.42}, "bond_order": 0.71, "relaxed_force_constant_N_per_m": 155, "ligand's_intrinsic_charge_e": -0.55}], "angles_degrees": {"H–Ni–I": [149]}, "centre's_charge_e": {"intrinsic": 0.92, "Bader": 0.75}, "centre's_intrinsic_spin_population": 1.75, "dipole_moment_D": 1.86, "highest_filled_level_eV": -7.71, "orbital_gap_eV": 3.56, "zero_point_energy_kJ_per_mol": 15.0, "entropy_at_298_K_J_per_mol_K": 288, "strongest_harmonic_infrared_bands_[cm⁻¹,km/mol]": [[246, 13], [330, 52], [1929, 293]], "atoms_Å": "Ni 0.000 0.000 0.000; H 1.469 0.292 0.174; I -2.131 0.583 -0.987"}}, {"species": "Ni", "name": "nickel atom", "formula": "Ni", "spin": "triplet", "⟨S²⟩_in_ωB97M-V": 2.003, "spins_tried": ["singlet", "triplet"], "electronic_energies_of_other_low_spins_over_this_one_kJ_per_mol": {"broken-symmetry singlet (a mixture of spins, with ⟨S²⟩ = 1.00 in ωB97M-V)": {"ωB97M-V": 23.7, "PBE0-D3(BJ)": 16.1, "r²SCAN-D4": 34.2, "ωB97M(2)": -5.8}}, "in_PBE0-D3(BJ)": {"centre's_intrinsic_spin_population": 2.0, "dipole_moment_D": 0.0, "highest_filled_level_eV": -5.44, "orbital_gap_eV": 2.81, "zero_point_energy_kJ_per_mol": 0.0, "entropy_at_298_K_J_per_mol_K": 176, "atoms_Å": "Ni 0.000 0.000 0.000"}}, {"species": "HI", "name": "hydrogen iodide", "formula": "HI", "smiles": "I", "spin": "singlet"}], "notes_on_the_results": {"doubts": ["The methods disagree on the spin of Ni: the broken-symmetry singlet (a mixture of spins, with ⟨S²⟩ = 1.00 in ωB97M-V) is lower in ωB97M(2). Every value is for the triplet.", "The DFT code warned of the saddle in r²SCAN-D4 (changed spin), so that method's value is less sure.", "CCSD(T) is unsure for NiHI, whose T1 diagnostic is 0.044.", "The DFT code warned of NiHI in CCSD(T) (reference not lowest), so that method's value is less sure.", "The DFT code warned of the saddle in CCSD(T) (reference not lowest), so that method's value is less sure."]}, "run_times": ["search over shapes, conformers and spins, with the learned potential OrbMol-v2, 2 runs (2 to 3 atoms): 10 s each on 4 vCPUs (AMD EPYC).", "PBE0-D3(BJ) relaxations and vibrations, in the DFT code, 3 runs (1 to 3 atoms): 9 to 1,051 s each on 4 vCPUs (AMD EPYC, Intel Xeon).", "single points in four functionals, with PBE0's charges and bond orders, in the DFT code, 6 runs (1 to 3 atoms): 8 to 141 s each on 4 vCPUs (AMD EPYC, Intel Xeon).", "PBE0 single points without and with spin–orbit coupling, in the DFT code, 4 runs (1 to 3 atoms): 3 to 38 s each on 4 vCPUs (AMD EPYC).", "CCSD(T) in a triple-zeta basis, and MP2 in a quadruple-zeta one, in the DFT code, 4 runs (3 atoms): 134 to 246 s each on 8 vCPUs (AMD EPYC, Intel Xeon).", "CCSD(T) in a triple-zeta basis, and MP2 in a quadruple-zeta one, in the DFT code, 2 runs (1 to 2 atoms): 3 to 11 s each on 4 vCPUs (AMD EPYC).", "search for the saddle point, with the learned potential OrbMol-v2 (3 atoms): 34 s on 4 vCPUs (AMD EPYC).", "PBE0-D3(BJ) saddle search and vibrations, in the DFT code (3 atoms): 472 s on 4 vCPUs (AMD EPYC)."]}